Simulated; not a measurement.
{"formula": "C7H8Br2Pd", "space_group": "Pnma", "property": "relaxed structure and formation energy", "method": {"name": "r²SCAN+rVV10", "program": "dft", "known_error": "On molecular and organic crystals with hydrogen in our tests, none with a Hubbard U, it put 14 formation energies 0.1 eV per atom below their measured enthalpies, and made volumes 5% too small, on average. Its competing phases and elements may have used any of our builds. Put on one zero, their energies agreed within 0.13 meV per atom in nine of ten, but about one magnetic run in fifty ended in another state."}, "notes": ["The hull is built from a list of measured and predicted phases of these elements, in the same method. Most of those were relaxed by a learned potential and then loosely by DFT, which in a few left the potential's cell as it was.", "In our tests the cohesive energies of 22 transition metals missed by 0.4 eV per atom on average, and a compound carries its elements' errors in proportion.", "The formation energy leaves out zero-point energy, which matters with so much hydrogen.", "The cohesive energy is relative to free atoms, and not to free molecules.", "An organic compound can lie far above the hull and still keep, since its bonds change only over high barriers.", "The groups are judged by their atoms' distances, and leave out bonds to metals.", "A label such as C1 counts that element's sites, in the structure's order.", "Our list of phases has no other structure of this formula, so none was compared.", "In a crystal of molecules, the gap in r²SCAN+rVV10 was typically 35 to 45% narrower than by G₀W₀ in our tests."], "structure": {"cell": {"a": 12.661, "b": 7.295, "c": 8.892}, "sites": [["Pd", "4c", 0.0672, 0.25, 0.0858], ["C", "4c", 0.1035, 0.25, 0.4873], ["C", "8d", 0.0102, 0.6545, 0.7104], ["C", "8d", 0.0917, 0.0952, 0.3703], ["C", "8d", 0.1758, 0.1547, 0.2559], ["H", "4c", 0.0416, 0.25, 0.5731], ["H", "4c", 0.1812, 0.25, 0.5406], ["H", "8d", 0.0731, 0.5629, 0.7451], ["H", "8d", 0.0965, 0.5466, 0.4062], ["H", "8d", 0.232, 0.0631, 0.2038], ["Br", "4c", 0.1946, 0.25, 0.8789], ["Br", "4c", 0.4128, 0.25, 0.5815]], "relaxed_in": "r²SCAN+rVV10", "before_relaxation": {"source": "a measured one from the Crystallography Open Database", "space_group": "Pnma", "cell": {"a": 12.758, "b": 7.431, "c": 9.014}, "sites": [["Pd", "4c", 0.0685, 0.25, 0.0786], ["C", "4c", 0.1048, 0.25, 0.473], ["C", "8d", 0.0067, 0.6566, 0.7196], ["C", "8d", 0.0934, 0.0997, 0.3598], ["C", "8d", 0.1765, 0.1566, 0.2472], ["H", "4c", 0.0492, 0.25, 0.5464], ["H", "4c", 0.1727, 0.25, 0.5214], ["H", "8d", 0.0709, 0.5844, 0.7192], ["H", "8d", 0.0967, 0.5241, 0.3969], ["H", "8d", 0.2388, 0.0844, 0.2248], ["Br", "4c", 0.1917, 0.25, 0.8736], ["Br", "4c", 0.4144, 0.25, 0.5796]]}}, "values": {"formation_energy_eV_per_atom": -0.032, "energy_above_hull_meV_per_atom": 177, "cohesive_energy_eV_per_atom": 4.48, "band_gap_eV": 2.14, "gap_is_direct": false, "least_direct_gap_eV": 2.19, "density_g_per_cm3": 2.9, "volume_Å3_per_atom": 11.41, "magnetic_order": "none", "covalent_groups_of_non_metals_per_formula_unit": {"C7H8": 1}, "dimensions_of_bonding": 0, "is_polar": false, "nearest_neighbours_Å": {"C–H": 1.08, "Pd–C": 2.16, "Pd–Br": 2.45}, "neighbours": {"Pd": "4 C (2 at 2.16 and 2 at 2.17 Å) and 2 Br at 2.45 and 2.46 Å [2 more C at 2.79 Å]", "C1": "2 H at 1.09 Å (110° apart) and 2 C at 1.54 Å (C–C–C 94°)", "C2 and C4": "1 H at 1.08 Å, 2 C at 1.39 to 1.54 Å (C–C–C 106°) and 1 Pd at 2.16 to 2.17 Å", "C3": "1 H at 1.08 Å and 3 C at 1.54 Å", "H1, H2, H3, H4 and H5": "1 C at 1.08 to 1.09 Å", "Br1 and Br2": "1 Pd at 2.45 to 2.46 Å"}, "lowest_mixture_of_other_formulas": [{"formula": "CH4", "space_group": "I-43m", "share_of_atoms": 0.556, "formation_energy_eV_per_atom": -0.258, "structure_is_from": "the Materials Project"}, {"formula": "C", "share_of_atoms": 0.278}, {"formula": "PdBr2", "space_group": "P2_1/c", "share_of_atoms": 0.167, "formation_energy_eV_per_atom": -0.4, "structure_is_by_analogy": true}], "energy_above_that_mixture_meV_per_atom": 177}, "measured": ["Measured at an unlisted temperature: a = 12.758 Å, b = 7.431 Å and c = 9.014 Å (Kim and Ha, Acta Crystallographica E, 2009; COD 2222297). The relaxed volume is 3.9% smaller. In the measured cell, the relaxed fractional coordinates put every atom but H within 0.13 Å of its measured place, and every H within 0.29 Å. A measured place of H is often rough, above all where it was found with X-rays, which hardly see H and put it too near the atom that it is bonded to."], "notes_on_the_results": {"notes": ["DFT reaches this structure both by itself and after a learned potential has taken the relaxation's first steps. No distortion of lower symmetry was looked for, except any that an order of spins or orbitals brings, so the crystal may be unstable against one.", "The strongest bonds, judged by their lengths, form separate PdC₇H₈Br₂ groups, and the shortest contact between those is H–H at 2.30 Å. Between atoms other than H it is C–Br at 3.52 Å.", "The formation energy is relative to fcc Pd (ferromagnetic in r²SCAN+rVV10, unlike the real metal; the moments lower that metal by about 10 meV per Pd atom), graphite, H₂ molecules and solid Br₂.", "No moments survive from a start with parallel spins.", "The band gap is indirect, from the zone-boundary point k = (0, 0.5, 0) to Γ. The least direct gap lies at the zone-boundary point k = (0, 0.5, 0). Here k is in the reciprocal axes of the conventional cell."]}, "run_times": {"relaxation_and_ground_state": ["The learned potential PET-MAD, first guess at the structure, which DFT may not use (72 atoms): 34 s on 4 vCPUs (AMD EPYC).", "r²SCAN+rVV10 single point, 2 runs (72 atoms, 12 k-points, spin-polarised): 19 s each on 16 vCPUs (Intel Xeon).", "r²SCAN+rVV10 relaxation, 5 runs (72 atoms): from 19 s (18 k-points, 2 steps) to 45 s (12 k-points, 12 steps) on 16 vCPUs (Intel Xeon), summing to 2.6 min.", "r²SCAN+rVV10 single point with band energies, 4 runs (72 atoms, 18 k-points): from 12 s (bands at 6 k-points) to 44 s (bands at 44 k-points) on 16 vCPUs (Intel Xeon), summing to 94 s.", "Together these used 79 vCPU-minutes."]}}